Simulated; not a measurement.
{"formula": "Ca3Mg2Cu2P4", "space_group": "P-3m1", "property": "large polarons", "method": {"name": "r²SCAN, by Fröhlich's model and Feynman's solution of it, from the band masses, the Born charges and the vibrations at Γ", "program": "dft", "known_error": "In our tests on six simple semiconductors and halides, the electrons' coupling lay within 20% of the value that follows from measurements in five (listed by Devreese, arXiv:cond-mat/0004497) and was half of it in CuCl (whose measured phonon we took from memory), and holes, edges of d or f bands and compounds of Pb, Bi or Po weren't tested."}, "notes": ["Masses are in electron masses, at the polar phonons' energy from each band edge, and α is the Fröhlich coupling. The model leaves out short-range forces, which can trap a carrier whatever its α.", "Here k is in the reciprocal vectors of the cell that is given."], "caution": "Some of these results are doubtful; see the notes after them.", "values": {"electron_frohlich_coupling": null, "electron_polaron_binding_meV": null, "electron_polaron_mass_m_e": null, "hole_frohlich_coupling": 0.577, "hole_polaron_binding_meV": 22, "hole_polaron_mass_m_e": 0.35, "mean_longitudinal_polar_phonon_meV": 38}, "structure": {"cell": {"a": 4.104, "c": 14.827}, "sites": [["Ca", "1a", 0, 0, 0], ["Ca", "2c", 0, 0, 0.2617], ["Mg", "2d", "1/3", "2/3", 0.4369], ["Cu", "2d", "1/3", "2/3", 0.8685], ["P", "2d", "1/3", "2/3", 0.1309], ["P", "2d", "1/3", "2/3", 0.6175]], "relaxed_in": "r²SCAN", "starting_structure": "a calculated one, made by putting other elements into a structure from the Materials Project or the Crystallography Open Database and relaxing it with the learned potential PET-OMat"}, "ground_state": {"method": "r²SCAN", "program": "dft", "energy_above_hull_meV_per_atom": 16, "magnetic_order": "none"}, "notes_on_the_results": {"notes": ["ε∞ is 9.27 and ε₀ is 16.2, and 1/ε∞ − 1/ε₀, as a mean over directions, is 0.0464. The longitudinal polar modes that screen most lie between 27 and 48 meV.", "Electrons, at a point near k = (0.49, 0, 0.25): the conductivity mass is 0.62, and α uses ⟨√m⟩² = 0.75. Summed over the polar modes, α is 0.80, and with a mean phonon of 38 meV the length √(ħ/2mω) is 11.6 Å. The polaron is bound by 30.5 meV, and its mass is 0.75. With the band's anisotropy, the coupling adds to the polaron's mass, to first order, as α = 1.07 would in a round band. By direction and band, the masses run from about 0.29 to 7.5 or more, so one mass stands for them only roughly. The band is no ellipsoid, and by a rough estimate its warping could change the polaron's mass by a tenth to a fifth. None of these numbers for the electrons counts as a value, since in some directions their band turns back short of the energy at which its mass is fitted, so that the fitted masses jump from one direction to the next.", "Holes, at Γ: the conductivity mass is 0.31, and α uses ⟨√m⟩² = 0.37, over 2 bands. Summed over the polar modes, α is 0.58, and with a mean phonon of 38 meV the length √(ħ/2mω) is 16.4 Å. The polaron is bound by 22.0 meV, and its mass is 0.35. With the band's anisotropy, the coupling adds to the polaron's mass, to first order, as α = 0.77 would in a round band. By direction and band, the masses run from about 0.10 to 7.4 or more, so one mass stands for them only roughly.", "Each band within 0.12 eV of an edge is calculated out to 0.4 Å⁻¹ from it, and interpolated smoothly between the calculated directions. The conductivity mass is from the carriers' mean squared speed in those bands, by Boltzmann's weights. Their kT is set to two fifths of the phonons' energy, so that a parabolic band's current would be carried at that energy.", "For the coupling and the range of masses, a band is taken as a parabola in each direction, which understates α and the polaron's mass where it flattens further out. Where it doesn't reach the phonons' energy, the parabola is fitted where it comes nearest to that, and is rough. In the coupling, a split-off band counts by its Boltzmann factor at 300 K, or is left out if it's over 0.04 eV away and flat in some direction. A polaron's mass is the conductivity mass times the factor that Feynman's whole solution gives for the ellipsoid that best fits its band.", "With so narrow a calculated gap, ε∞ and a light band's mass can be far off, and the polarons' values with them.", "The remaining notes are on the crystal's structure and ground state.", "At its size, the gap in r²SCAN is typically 20 to 40% too narrow, by our tests, and can be under half the real one."]}, "run_times": {"this_property": ["r²SCAN DFPT Γ-point phonons, permittivity and Born charges with their ground state (11 atoms, 98 k-points, 576-point k-mesh for the density and further k-points of its own for the field's response): 59 s on 16 vCPUs (AMD EPYC).", "r²SCAN single point with band energies (11 atoms, 144 k-points, bands at 197 k-points): 10 s on 16 vCPUs (AMD EPYC).", "r²SCAN single point with band energies, 2 runs (11 atoms, 144 k-points): 5 s (bands at 1 k-point) and 11 s (bands at 56 k-points) on 4 vCPUs (Intel Xeon).", "r²SCAN single point with band energies (11 atoms, 144 k-points, bands at 197 k-points): 91 s on 4 vCPUs (Intel Xeon).", "Together these used 26 vCPU-minutes."]}}